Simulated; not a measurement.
{"formula": "TiBi", "space_group": "P6_3/mmc", "property": "magnetocrystalline anisotropy and orbital moments", "method": {"name": "r²SCAN with spin–orbit coupling, in the projected form, by second variation, summed by tetrahedra, without the spins' canting", "program": "dft", "known_error": "On 20 ferromagnetic metals in our tests, given their measured structures and orders, it had the measured easy direction for 16 and the anisotropy constant within a factor of two for 10, but another order can reverse its sign. r²SCAN has no unique form for spins that can tilt. On 60 random magnets with small cells, in the DFT code but with smearing, older PAW data and coarser k-meshes, the spin–orbit part in its multicollinear form, which we trust less, differed from the projected form's by a median of 21%, and had the other sign for 6."}, "notes": ["With so heavy an element, second variation can be a third off a self-consistent result.", "The anisotropy is for 0 K, and includes the dipolar energy. We haven't tested the orbital moments against measurements.", "The remaining notes are on the crystal's structure and ground state.", "r²SCAN can give a metal moments that are too large, or that the real one lacks, and can choose the wrong order."], "structure": {"cell": {"a": 4.19, "c": 6.307}, "sites": [["Ti", "2a", 0, 0, 0], ["Bi", "2c", "1/3", "2/3", 0.25]], "relaxed_in": "r²SCAN", "starting_structure": "a calculated one from the Open Quantum Materials Database"}, "values": {"anisotropy_constant_MJ_per_m3": 0.13, "anisotropy_energy_meV_per_magnetic_atom": 0.038, "easy_axis": "a", "hard_axis": "c", "direction_is_clear_of_the_k_point_error": true, "orbital_moments_μB": {"spins along a": {"Ti": -0.07}, "spins along [120]": {"Ti": -0.04}}}, "ground_state": {"method": "r²SCAN", "program": "dft", "energy_above_hull_meV_per_atom": 22, "magnetic_order": "antiferromagnetic"}, "notes_on_the_results": {"notes": ["In the calculated order, spins are opposed in all of the Ti–Ti pairs at 3.15 Å and in 2/3 at 4.19 Å. The real crystal's pattern can be another.", "Spin–orbit coupling is added to the collinear state by second variation. In r²SCAN the spin moments within atomic spheres are Ti ±0.65 μB.", "The easiest direction is a. Spins along [120] cost 0.0379 meV per magnetic atom more, and along c, the hardest, 0.0815. The barrier between the first two is K = 0.127 MJ/m³, to within about 0.026 from the k-points and how they are summed. The order has less symmetry than the crystal, and this is for the domain whose spins are reversed by the shortest step along [110] and kept by that along a.", "In meV per magnetic atom, the energy along [120] less that along a is made of +0.0284 from spin–orbit coupling in second variation with smearing, +0.0085 from removing the smearing and +0.0010 from the dipolar fields between the atoms (without a sample's shape). Half the change in each element's spin–orbit energy is Ti +0.0419, Bi −0.0474. That splits what two elements cause together equally between them, and would add up to the first part if second order were exact. Here the shares add up to −0.0055, which is far from it, so they are at best a rough guide to which element causes the anisotropy.", "Orbital moments are means over a site's atoms, projected on orthogonalised (Löwdin) atomic orbitals, in second variation, and positive where parallel to the atom's spin.", "The dipolar part is summed over the spin density of the run without spin–orbit coupling. It leaves out each atom's field on itself, taking an atom to be all the points that lie nearest to it. With touching spheres as the atoms, it would be +0.0008 meV per magnetic atom, in place of +0.0010.", "In its projected form, r²SCAN sees the spin density only along the direction that is being tested, so a tilt of the spins away from that direction has no exchange field. Symmetry lets the spins cant when they lie along some of these directions. The projected form leaves out the energy of that canting, which can exceed the whole anisotropy, and reverse its sign.", "By the DFT code's own check, second variation's spin–orbit part may be off even in sign, through terms of higher order in the coupling or too coarse a k-mesh.", "The finest k-mesh has 2,000 points. The directions' energies are summed on it by tetrahedra, which have no smearing but converge more slowly with the k-mesh. The density, the spin and orbital moments and the elements' shares have a Gaussian smearing of 0.1 eV. The PAW data and the cutoff, of 396 eV, are the defaults of the DFT code."]}, "run_times": {"this_property": ["r²SCAN single point (8 atoms, 250 k-points, spin-polarised): 22 s on 4 vCPUs (Intel Xeon).", "NumPy and SciPy, dipolar sum over the spin density: 4 s on 4 vCPUs (Intel Xeon).", "r²SCAN single point with force-theorem magnetic anisotropy, continued from the converged state (8 atoms, 250 k-points, 2,000-point k-mesh for the non-self-consistent bands, spin-polarised): 5.5 min on 4 vCPUs (Intel Xeon).", "Together these used 24 vCPU-minutes."]}}